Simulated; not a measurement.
{"formula": "CaCeReH6", "space_group": "F-43m", "property": "band gap", "method": {"name": "HSE06, without phonons or spin–orbit coupling", "program": "dft", "known_error": "We have no test on such magnets, and in our tests on 44 magnetic insulators of 3d metals HSE06 missed the measured gap by 0.7 eV on average."}, "notes": ["The least direct gap is taken within one spin.", "Spin–orbit coupling, which is left out, splits a partly filled f shell, and may change this gap markedly.", "The remaining notes are on the crystal's structure and ground state.", "r²SCAN leaves the 4f electron of trivalent Ce at the Fermi level, which can make an insulator a metal. A partly filled 4f shell has several states in r²SCAN, and a calculation can end in one that is up to 0.1 eV per atom above the lowest.", "r²SCAN can choose the wrong magnetic order, or give one to a crystal that really has none."], "caution": "The crystal's structure or ground state is in some doubt; see the notes after the results.", "values": {"band_gap_eV": 2.64, "gap_type": "indirect", "valence_top_at": "Γ", "conduction_bottom_at": "X", "least_direct_gap_eV": 2.9, "least_direct_gap_at": "X", "band_gap_with_spin_orbit_eV": null}, "structure": {"cell": {"a": 7.355}, "sites": [["Ca", "4a", 0, 0, 0], ["Ce", "4b", 0.5, 0.5, 0.5], ["Re", "4c", 0.25, 0.25, 0.25], ["H", "24g", 0.0088, 0.25, 0.25]], "relaxed_in": "r²SCAN", "starting_structure": "a calculated one, made by putting other elements into a structure from the Materials Project or the Crystallography Open Database and relaxing it with the learned potential PET-OMat"}, "ground_state": {"method": "r²SCAN", "program": "dft", "energy_above_hull_meV_per_atom": 0, "band_gap_eV": 0.83, "band_gap_with_spin_orbit_eV": 0.76, "magnetic_order": "ferromagnetic", "kind_of_order_is_decided_in_this_method": false}, "notes_on_the_results": {"notes": ["Both edges belong to the majority spin.", "HSE06 with spin–orbit coupling isn't set up here for magnets. The change that the coupling makes in r²SCAN would leave a gap of 2.57 eV, but what it does to this partly filled shell there needn't hold in HSE06.", "The remaining notes are on the crystal's structure and ground state.", "The magnetic order is undecided, since the lowest states are too close to rank with confidence."]}, "run_times": {"this_property": ["HSE06 single point with band energies (9 atoms, 4×4×4 k-mesh, bands at 4 k-points, spin-polarised): 28 s on 16 vCPUs (AMD EPYC)."]}}